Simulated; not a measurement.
{"formula": "Cs2Cu2Sb2Se5", "space_group": "P-1", "property": "band gap", "method": {"name": "HSE06, without phonons or spin–orbit coupling, but for the values that name the coupling", "program": "dft", "known_error": "In our tests on 80 compounds of Cu or Ag, HSE06 missed the measured gap by 0.35 eV on average, and was usually too narrow."}, "notes": ["HSE06's band edges were sought on its k-mesh, at points where the ground state's bands lie at or near their edges, and where its own levels pointed to a narrower gap. So a place that symmetry doesn't fix is usually taken from those bands, and is only rough.", "The change that spin–orbit coupling makes to the gap is from HSE06 made self-consistent with it.", "Coordinates of k are in the reciprocal axes of the conventional cell."], "structure": {"cell": {"a": 7.589, "b": 8.762, "c": 10.285, "alpha": 91.85, "beta": 92.28, "gamma": 103.56}, "sites": [["Cs", "2i", 0.2354, 0.4467, 0.386], ["Cs", "2i", 0.2366, 0.302, 0.9041], ["Cu", "2i", 0.0947, 0.9913, 0.6094], ["Cu", "2i", 0.3734, 0.8691, 0.5719], ["Sb", "2i", 0.3006, 0.856, 0.8813], ["Sb", "2i", 0.3187, 0.9215, 0.2617], ["Se", "2i", 0.0161, 0.1154, 0.1862], ["Se", "2i", 0.0718, 0.8001, 0.4221], ["Se", "2i", 0.2434, 0.6793, 0.0872], ["Se", "2i", 0.3498, 0.6538, 0.7149], ["Se", "2i", 0.4155, 0.16, 0.6092]], "relaxed_in": "r²SCAN+rVV10", "starting_structure": "a measured one from the Crystallography Open Database"}, "values": {"band_gap_eV": 1.63, "gap_type": "indirect", "valence_top_at": "zone-boundary point k = (0, 0, 0.5)", "conduction_bottom_at": "near k = (0.12, 0.02, 0.21)", "least_direct_gap_eV": 1.68, "least_direct_gap_at": "near k = (0, 0.33, 0.08)", "band_gap_with_spin_orbit_eV": 1.6, "least_direct_gap_with_spin_orbit_eV": 1.65}, "ground_state": {"method": "r²SCAN+rVV10", "program": "dft", "energy_above_hull_meV_per_atom": 6, "band_gap_eV": 0.95, "band_gap_with_spin_orbit_eV": 0.93, "magnetic_order": "none"}, "notes_on_the_results": {"notes": ["At their nearest, the two edges' k-points lie 0.20 Å⁻¹ apart."]}, "run_times": {"this_property": ["HSE06 single point with band energies, 2 runs (22 atoms): 30 s (8 k-points, bands at 3 k-points) and 49 s (18 k-points, bands at 8 k-points) on 32 vCPUs (AMD EPYC).", "HSE06+SOC single point with band energies (22 atoms, 8 k-points, bands at 3 k-points): 3.5 min on 32 vCPUs (AMD EPYC).", "Together these used 2.5 vCPU-hours."]}}